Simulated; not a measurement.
{"material": "amorphous SiO₂/largely crystalline HfO₂ with an oxide layer of 50% Mg and 50% W", "family": "dipole layers between amorphous silica and largely crystalline hafnia", "design": {"dopant": "Mg", "codopant": "W", "share": 50}, "added_cations_1e14_per_cm2": {"Mg": 3.63, "W": 3.63}, "method": "Learned potentials made this structure. NEP89 quenched the two films, and PET-MAD relaxed them, and then, with every mass set to 25 u, melted the middle of the stack at 5000 K, held it at 3200 K for 4.5 ps, cooled it to 1400 K in 9 ps and then to 100 K, and relaxed it. r²SCAN at 500 eV (PAW, Γ point, dipole correction) then relaxed it for up to 12 steps, towards 0.12 eV/Å. Atoms tagged 0 stayed where the potentials put them, and those tagged 2 moved as one body. The undoped stacks' and crystalline oxides' values were calculated beforehand in the DFT code, with the same PAW files. A threshold shift is the vacuum step of a blank, which is the same stack with a layer of HfO₂, less this stack's.", "check_against_measurements": "This method missed its check: for six elements, differences between mean shifts were 0.32 V off, where 0.25 was allowed and predicting no change gives 0.44. That supports a large change's direction, and not its size. The other quantities are unchecked. No measured shift was compared for W.", "limits": "There is no silicon channel, gate metal or fixed charge, and the layer was put at the interface by hand. The potentials have no explicit long-range electrostatics. PET-MAD's energies favour large dipoles more than r²SCAN's do, so it probably exaggerates differences between layers. The slab's free faces can set its gap. The melt's height is fixed by an assumed volume for each oxide, which the added thickness mostly repeats.", "note": "This is one small glass. Its step scatters from glass to glass by 0.6 to 1.2 V, depending on the layer, so only the mean of many is a prediction. A state's shares are as the DFT code divides it among the atoms, and another division would give other shares.", "zero_of_the_shifts": "The blank only adds HfO₂ to HfO₂, which should shift nothing, yet its vacuum step lies 0.26 ± 0.05 V from that of the stack with no layer, for an unknown cause. So the zero of these shifts is unsure by about that much, and those from the blank were mostly more negative than the measured ones. This layer's mean shift is negative from the blank and positive from the stack with no layer, so the calculation doesn't show which way it moves a threshold.", "threshold_shift_of_all_cells_V": {"mean": -0.218, "standard_error": 0.084, "cells": 128, "mean_from_the_stack_with_no_layer": 0.047}, "r2SCAN": {"vacuum_step_hafnia_less_silica_eV": -1.802, "slab_gap_eV": 2.546, "highest_filled_state_shares": {"O": 0.94, "Si": 0.04, "Hf": 0.0, "W": 0.0, "Mg": 0.02}, "lowest_empty_state_shares": {"O": 0.37, "Si": 0.0, "Hf": 0.08, "W": 0.55, "Mg": 0.0}, "threshold_shift_V": 0.157, "largest_force_left_eV_per_angstrom": 0.433, "dopants": {"Mg": {"effective_coordination_number": 4.5, "oxygen_bond_angstrom": 2.052, "share_of_its_oxygens_on_Si": 0.79, "share_of_its_oxygens_on_Hf": 0.43}, "W": {"effective_coordination_number": 4.37, "oxygen_bond_angstrom": 1.836, "share_of_its_oxygens_on_Si": 0.11, "share_of_its_oxygens_on_Hf": 0.79}}, "Si_O_Si_bridges": 41, "oxygens_on_one_Si": 15, "O_O_bonds": 0}, "structure_from_the_learned_potentials": {"cell_angstrom": [10.5, 10.5, 29.0], "elements": "O Si Si O O Si Si O O Si O O Si O O O O O Si O O O O O O O O O Si O O Si O O O Si Si O O O Si O O O Si O O Si O O Si Si Si O Si O O O O Si O O Si Si Si O Si Si O O O O O O Hf O Hf Hf O O O O Hf Hf O Hf O O O O O O Hf Hf O O Hf Hf O O Hf O O Hf Hf O O O O Hf Hf O O Hf O O Hf O O O O O Hf O O Hf O Hf O Hf O O O O Hf O O O Hf O O O O Hf W Mg O O W Mg O O Mg O Mg W O O O O O O O O O O O W", "tags": "011101000001011010001111010101010000000011110111101000111001010111011001112211222121221112221211221122122221111211211122121212111222221211221121111111111111111111111111", "positions_angstrom": [[0.079, 10.281, 7.488], [8.006, 4.488, 13.513], [7.173, 5.766, 10.767], [0.88, 3.338, 9.535], [1.404, 2.57, 7.284], [6.905, 3.264, 9.0], [5.028, 10.358, 6.852], [2.867, 2.865, 5.174], [10.083, 4.404, 7.508], [9.795, 4.608, 5.896], [2.537, 8.238, 8.256], [8.152, 2.649, 9.731], [1.362, 2.436, 5.663], [9.219, 9.495, 11.447], [4.761, 0.346, 10.874], [9.0, 10.304, 5.329], [8.066, 7.117, 10.541], [5.268, 10.115, 8.432], [1.043, 3.939, 8.084], [8.203, 4.44, 5.545], [8.714, 9.128, 8.947], [5.703, 6.17, 11.341], [9.244, 5.0, 14.425], [0.892, 9.177, 9.983], [4.459, 1.349, 6.549], [1.452, 0.141, 15.075], [0.972, 0.906, 5.272], [4.743, 8.173, 9.864], [0.024, 10.211, 5.851], [7.815, 2.999, 16.061], [4.045, 9.175, 6.319], [4.545, 1.965, 10.691], [6.815, 3.069, 7.328], [0.403, 8.743, 5.329], [2.076, 5.134, 7.689], [9.358, 0.05, 8.54], [3.682, 5.298, 7.911], [0.218, 3.483, 5.136], [10.279, 6.094, 5.446], [7.656, 1.917, 5.21], [4.403, 6.779, 10.582], [0.962, 9.613, 12.536], [7.893, 4.96, 11.987], [2.969, 2.026, 10.325], [0.621, 7.326, 6.07], [3.933, 5.651, 9.488], [0.158, 4.377, 11.742], [5.36, 9.659, 9.974], [6.798, 9.444, 10.649], [2.228, 7.192, 5.859], [0.183, 10.248, 11.198], [4.264, 2.882, 6.02], [7.805, 0.562, 6.074], [8.265, 0.832, 7.619], [0.418, 9.831, 14.02], [5.504, 2.585, 9.531], [6.947, 4.894, 9.419], [6.435, 10.212, 6.07], [4.238, 3.925, 7.278], [2.892, 7.103, 13.267], [4.31, 6.599, 7.158], [1.135, 6.52, 10.168], [3.308, 7.849, 6.868], [1.255, 5.536, 11.564], [1.136, 7.815, 9.063], [10.143, 0.806, 9.688], [7.058, 3.302, 5.757], [8.209, 8.734, 10.442], [3.375, 7.271, 11.727], [5.545, 3.432, 5.141], [0.199, 7.421, 7.654], [0.436, 1.351, 11.708], [7.027, 0.35, 20.468], [2.457, 2.691, 13.798], [4.197, 3.744, 22.338], [0.315, 3.747, 23.813], [10.37, 2.097, 19.649], [2.026, 8.644, 15.976], [5.612, 5.499, 21.856], [3.083, 5.494, 22.05], [2.757, 0.242, 23.861], [10.114, 2.158, 15.731], [6.861, 1.993, 23.439], [5.461, 5.448, 19.666], [8.334, 5.494, 22.051], [6.862, 8.992, 23.439], [9.934, 6.476, 19.33], [3.707, 0.374, 20.071], [3.729, 5.908, 13.963], [8.006, 7.242, 23.862], [5.566, 3.747, 23.811], [5.61, 1.997, 21.853], [1.718, 2.176, 15.58], [1.612, 8.991, 23.44], [9.758, 0.242, 20.26], [4.974, 5.146, 17.656], [1.612, 5.493, 23.441], [4.198, 7.244, 22.34], [2.042, 6.674, 16.052], [7.749, 5.166, 17.341], [1.611, 1.993, 23.439], [0.316, 0.246, 23.812], [8.325, 1.994, 18.844], [9.449, 3.744, 22.339], [9.448, 7.245, 22.339], [0.315, 7.248, 23.815], [0.361, 1.998, 21.855], [1.67, 3.042, 19.906], [0.216, 8.427, 14.777], [2.874, 5.02, 16.727], [0.701, 4.999, 19.688], [3.084, 8.993, 22.051], [9.634, 3.812, 20.377], [3.938, 4.002, 13.365], [8.007, 0.242, 23.861], [5.66, 9.179, 18.793], [6.174, 4.255, 16.2], [6.604, 4.779, 14.32], [2.756, 7.24, 23.863], [3.083, 1.995, 22.05], [7.115, 6.777, 19.379], [8.333, 8.994, 22.051], [3.758, 8.991, 19.28], [2.758, 3.743, 23.864], [7.143, 0.655, 15.187], [9.447, 0.244, 22.338], [5.514, 1.997, 18.634], [3.341, 2.234, 19.22], [3.25, 9.132, 17.424], [4.197, 0.244, 22.338], [5.565, 0.248, 23.811], [0.363, 5.498, 21.856], [8.334, 1.995, 22.049], [5.565, 7.247, 23.814], [7.049, 8.902, 20.024], [0.362, 8.997, 21.855], [2.947, 8.406, 14.194], [9.911, 6.18, 16.73], [6.862, 5.493, 23.44], [5.612, 8.997, 21.856], [4.353, 7.147, 20.164], [4.218, 3.817, 20.165], [8.008, 3.743, 23.863], [9.593, 4.156, 16.47], [8.494, 1.595, 14.77], [0.202, 6.445, 14.762], [2.653, 4.634, 11.814], [1.308, 6.514, 12.97], [8.579, 6.795, 17.964], [9.758, 2.85, 10.681], [2.817, 2.518, 17.265], [6.833, 3.873, 20.137], [1.513, 1.465, 9.178], [1.638, 8.605, 19.642], [1.735, 2.804, 11.766], [6.84, 2.082, 19.805], [8.933, 8.694, 19.187], [1.215, 4.173, 15.798], [9.546, 0.27, 14.044], [7.974, 8.014, 16.936], [4.35, 3.838, 15.459], [0.317, 8.997, 17.345], [4.834, 2.795, 12.075], [10.442, 3.681, 18.15], [1.005, 0.652, 18.596], [2.268, 5.352, 18.528], [8.155, 2.79, 13.406], [0.242, 9.501, 19.04]]}, "structure_after_r2SCAN": {"cell_angstrom": [10.5, 10.5, 29.0], "elements": "O Si Si O O Si Si O O Si O O Si O O O O O Si O O O O O O O O O Si O O Si O O O Si Si O O O Si O O O Si O O Si O O Si Si Si O Si O O O O Si O O Si Si Si O Si Si O O O O O O Hf O Hf Hf O O O O Hf Hf O Hf O O O O O O Hf Hf O O Hf Hf O O Hf O O Hf Hf O O O O Hf Hf O O Hf O O Hf O O O O O Hf O O Hf O Hf O Hf O O O O Hf O O O Hf O O O O Hf W Mg O O W Mg O O Mg O Mg W O O O O O O O O O O O W", "tags": "011101000001011010001111010101010000000011110111101000111001010111011001112211222121221112221211221122122221111211211122121212111222221211221121111111111111111111111111", "positions_angstrom": [[0.079, 10.281, 7.488], [7.675, 4.282, 13.356], [7.191, 5.774, 10.636], [0.912, 3.295, 9.529], [1.404, 2.57, 7.284], [6.891, 3.266, 8.97], [5.028, 10.358, 6.852], [2.867, 2.865, 5.174], [10.083, 4.404, 7.508], [9.795, 4.608, 5.896], [2.537, 8.238, 8.256], [8.125, 2.659, 9.722], [1.362, 2.436, 5.663], [9.156, 9.497, 11.341], [4.937, 0.372, 10.893], [9.0, 10.304, 5.329], [8.251, 7.012, 10.449], [5.268, 10.115, 8.432], [1.043, 3.939, 8.084], [8.203, 4.44, 5.545], [8.704, 9.114, 8.871], [5.793, 6.37, 11.167], [8.892, 4.855, 14.263], [0.857, 9.191, 9.902], [4.459, 1.349, 6.549], [1.214, 0.054, 14.876], [0.972, 0.906, 5.272], [4.428, 8.29, 9.964], [0.024, 10.211, 5.851], [7.637, 2.769, 15.806], [4.045, 9.175, 6.319], [4.559, 1.932, 10.613], [6.815, 3.069, 7.328], [0.403, 8.743, 5.329], [2.076, 5.134, 7.689], [9.358, 0.05, 8.54], [3.682, 5.298, 7.911], [0.218, 3.483, 5.136], [10.279, 6.094, 5.446], [7.656, 1.917, 5.21], [4.364, 6.812, 10.575], [0.876, 9.506, 12.418], [7.685, 4.866, 11.879], [2.987, 1.876, 10.219], [0.621, 7.326, 6.07], [3.92, 5.665, 9.488], [0.043, 4.398, 11.641], [5.318, 9.625, 9.966], [6.728, 9.147, 10.538], [2.228, 7.192, 5.859], [0.143, 10.238, 11.12], [4.264, 2.882, 6.02], [7.805, 0.562, 6.074], [8.265, 0.832, 7.619], [0.195, 9.74, 13.833], [5.477, 2.603, 9.463], [6.919, 4.908, 9.3], [6.435, 10.212, 6.07], [4.238, 3.925, 7.278], [2.766, 6.972, 13.322], [4.31, 6.599, 7.158], [1.154, 6.531, 10.143], [3.308, 7.849, 6.868], [1.191, 5.498, 11.505], [1.134, 7.812, 9.036], [10.133, 0.824, 9.675], [7.058, 3.302, 5.757], [8.222, 8.641, 10.344], [3.446, 7.037, 11.87], [5.545, 3.432, 5.141], [0.199, 7.421, 7.654], [0.398, 1.309, 11.72], [6.674, 0.272, 19.887], [2.426, 2.544, 13.552], [3.955, 3.586, 21.954], [0.073, 3.589, 23.428], [10.175, 1.946, 19.3], [1.768, 8.649, 15.807], [5.371, 5.341, 21.471], [2.841, 5.336, 21.666], [2.515, 0.084, 23.476], [9.931, 2.069, 15.374], [6.619, 1.835, 23.054], [5.203, 5.324, 19.314], [8.092, 5.336, 21.666], [6.62, 8.834, 23.054], [9.671, 6.222, 19.044], [3.677, 0.215, 19.757], [3.434, 5.748, 14.199], [7.764, 7.084, 23.478], [5.324, 3.589, 23.426], [5.368, 1.839, 21.468], [1.541, 2.097, 15.279], [1.37, 8.833, 23.056], [9.384, 0.107, 19.873], [4.765, 5.102, 17.316], [1.37, 5.335, 23.056], [3.956, 7.086, 21.955], [1.644, 6.702, 15.905], [7.505, 4.914, 17.108], [1.37, 1.835, 23.054], [0.074, 0.088, 23.427], [8.126, 1.912, 18.41], [9.207, 3.586, 21.954], [9.206, 7.087, 21.954], [0.073, 7.09, 23.43], [0.119, 1.84, 21.47], [1.466, 2.938, 19.627], [-0.039, 8.352, 14.599], [2.685, 5.079, 16.306], [0.55, 4.836, 19.313], [2.842, 8.835, 21.666], [9.423, 3.635, 20.005], [3.884, 3.902, 13.293], [7.765, 0.084, 23.477], [5.407, 8.868, 18.435], [5.855, 3.853, 16.147], [6.22, 4.38, 14.138], [2.514, 7.082, 23.478], [2.841, 1.837, 21.665], [6.863, 6.605, 19.131], [8.092, 8.836, 21.666], [3.525, 8.832, 19.001], [2.516, 3.585, 23.48], [6.867, 0.498, 14.83], [9.205, 0.086, 21.953], [5.434, 2.164, 17.866], [3.028, 2.001, 18.924], [3.019, 9.152, 17.196], [3.955, 0.086, 21.953], [5.323, 0.09, 23.427], [0.121, 5.34, 21.472], [8.092, 1.837, 21.664], [5.323, 7.089, 23.429], [6.838, 8.788, 19.638], [0.12, 8.839, 21.47], [2.854, 8.331, 14.147], [9.639, 6.021, 16.473], [6.62, 5.335, 23.056], [5.37, 8.839, 21.471], [4.075, 6.954, 19.824], [4.045, 3.586, 19.776], [7.766, 3.585, 23.478], [9.346, 3.97, 16.18], [8.242, 1.438, 14.492], [-0.084, 6.38, 14.585], [2.58, 4.582, 11.772], [1.206, 6.453, 12.917], [8.322, 6.566, 17.718], [9.726, 2.818, 10.666], [2.497, 2.074, 17.033], [6.642, 3.721, 19.79], [1.514, 1.406, 9.056], [1.429, 8.194, 19.297], [1.743, 2.724, 11.599], [6.595, 2.016, 19.253], [8.774, 8.427, 19.005], [1.062, 4.092, 15.521], [9.306, 0.115, 13.793], [7.723, 7.847, 16.761], [4.044, 3.553, 15.368], [0.052, 9.148, 17.182], [4.805, 2.787, 11.978], [10.316, 3.477, 17.809], [1.069, 0.389, 18.874], [2.1, 5.212, 18.162], [7.935, 2.623, 13.117], [0.063, 9.28, 18.928]]}, "run_times": ["melt and quench of 2 cells with the learned potential PET-MAD, 64 runs (168 atoms): 2,163 to 6,279 s each on 4 vCPUs (AMD EPYC, Intel Xeon).", "r²SCAN relaxation, 128 runs (168 atoms): 108 to 1,215 s each on 16 vCPUs (AMD EPYC, Intel Xeon).", "HSE06 single point, 4 runs (168 atoms): 489 to 774 s each on 16 vCPUs (AMD EPYC)."]}